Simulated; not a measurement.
{"formula": "CuPN2", "space_group": "I-42d", "property": "point defect", "of": {"defect": "O on N's site"}, "method": {"name": "r²SCAN supercell at one k-point, searched from several starting structures in PBEsol, relaxed in VASP, given its energies by single points in our DFT code, corrected for its size, and set against HSE06's band edges", "program": "VASP 6.6.1 for the supercells' structures, with our DFT code for their energies, our DFT code for the band edges and the permittivity, and pydefect 0.10.1 for the correction", "known_error": "Twenty donors' levels were 0.15 eV from measured ones on average, but the seven deeper than 0.1 eV were 0.4 off and the worst 1.4; formation energies were 0.5 eV off for Schottky and Frenkel pairs, nearly all in halides, and a like calculation of neutral oxygen vacancies was 0.8 eV off. All those tests but the oxygen vacancies' had VASP's energies for the supercells, and not our DFT code's. The cells weren't relaxed again in our DFT code, which would usually change the energies only slightly. A capture's relaxation and emission peak are more sensitive to that."}, "notes": ["Charges from +1 to −1 were calculated, in a supercell of 96 atoms whose images lie 9.9 Å apart. There, at one mean-value k-point, away from Γ, VASP relaxed nine defect structures with PBEsol, and then, with r²SCAN, the best at each charge that the defect held. A relaxation stops, often at its first step in the second functional, once it is predicted to gain under 4 meV more in the first or 8 meV in the second, and that gain is counted. One that runs out of steps may have up to 50 meV left. The size correction (after Kumagai and Oba) uses a static permittivity of 10.3 to 10.4 by axis.", "Aligned by the mean electrostatic potential, HSE06's valence-band top lies 1.15 eV below r²SCAN's, and its conduction-band bottom 0.01 eV below r²SCAN's, whose gap is 2.14 eV with the supercell's settings. Unless it is said below, a deep level stays put while those edges move, so its depth changes by that edge's shift.", "The remaining notes are on the crystal's structure and ground state.", "The gap in r²SCAN is typically 20 to 30% too narrow, by our tests."], "caution": "Some of these results are doubtful; see the notes after them.", "structure": {"cell": {"a": 4.461, "c": 7.692}, "sites": [["Cu", "4a", 0, 0, 0], ["P", "4b", 0, 0, 0.5], ["N", "8d", 0.3341, 0.25, 0.125]], "relaxed_in": "r²SCAN", "starting_structure": "a calculated one from the Materials Project"}, "values": {"host_band_gap_eV": 3.29, "stable_charges": [1, -1], "transition_levels": [{"charges": "+1/-1", "above_valence_band_eV": 2.12, "below_conduction_band_eV": 1.17}], "formation_energy_with_fermi_level_at_valence_band_top_eV": {"+1": 0.37, "0": 2.68, "-1": 4.6}, "formation_energy_with_fermi_level_in_mid_gap_eV": 2.01, "growth_for_these_energies": {"chemical_potentials_from_elements_at_0_K_eV": {"O": -2.77, "N": 0.0}, "in_equilibrium_with": ["the phases into which the crystal would decompose, in its place", "elemental Cu", "solid P₃N₅ from the Materials Project", "solid P₄ON₆ from the Materials Project"]}, "capture_of_a_carrier": {"charge_before": -1, "captures": "hole", "zero_phonon_line_eV": 1.93, "relaxation_energy_eV": 0.33, "mean_phonon_energy_meV": 65, "huang_rhys_factor": null, "classical_barrier_to_nonradiative_capture_eV": null, "emission_peak_if_radiative_eV": 1.6, "emission_width_at_300_K_eV": 0.37}}, "ground_state": {"method": "r²SCAN", "program": "our DFT code", "energy_above_hull_meV_per_atom": 16, "magnetic_order": "none"}, "notes_on_the_results": {"notes": ["The formation energies and levels are from single points in our DFT code with r²SCAN, at the same k-point, on the structures that VASP relaxed: the perfect cell's and the defect's at charges of +1, 0 and −1, and also as the trapped electron distorts it. The elements' energies are our DFT code's too, as the chemical potentials are. The structures, the spins, the orbitals that decide which states count and the relaxation that follows a capture are VASP's. So are r²SCAN's own gap and band edges above.", "The level (+1/−1) takes more than one electron at once (negative U), and there the charge 0 lies 0.19 eV higher.", "At a charge of +1, it has 2 P at 1.66 Å, where N had 2 P at 1.65 Å and 2 Cu at 2.09 Å (of which 2 Cu are now 2.48 Å away). At a charge of −1, it has 1 P at 1.50 Å and 2 Cu at 2.09 to 2.13 Å, where N had 2 P at 1.65 Å and 2 Cu at 2.09 Å (of which 1 P is now 2.91 Å away), and lies 0.3 Å off the site, and one P atom has moved 1.0 Å away from the defect's site.", "By these energies the crystal can't form from N₂ at 1000 K and 1 bar (−1.03 eV for N), so, of the growths that its competing phases allow, the one that needs the least of that gas is taken, whether or not it is the best. These energies put the crystal 14 meV per atom above its competing phases of other formulas, which is within the functional's error, so it is taken as level with them, which narrows the chemical potentials' range or fixes them.", "At a charge of −1 the defect can capture a hole from the valence-band top, which frees 1.93 eV. The atoms then move, by 1.9 amu^½ Å in mass-weighted distance, and give 0.33 eV to phonons, so the emission peaks at 1.60 eV. Of that relaxation, 0.11 eV is the correction for the cell's size, mostly for the ions' polarisation beyond it. The motion and its forces are only those within the cell. By the forces that set off that motion, the phonons' mean energy is 65 meV. That makes the band 0.34 eV wide at half its height in the cold, and 0.37 eV at 300 K. The classical barrier to capture and the Huang–Rhys factor are too sensitive to the small forces that were left on the initial structure to be given. Any error in HSE06's gap passes into these energies. This capture is at the level (0/−1), 1.93 eV above the valence-band top and 1.36 eV below the conduction-band bottom. That isn't among the levels above, since the state at a charge of 0 misses being stable by 0.19 eV where it comes nearest. In that state, with one unpaired electron and 53% of the atoms' spin on one Cu, one P and one N, it has 1 P at 1.51 Å and 2 Cu at 2.11 to 2.14 Å, where N had 2 P at 1.65 Å and 2 Cu at 2.09 Å (of which 1 P is now 2.80 Å away), and lies 0.3 Å off the site, and one P atom has moved 0.9 Å away from the defect's site. Stiff modes rule the phonons' mean energy, so a Huang–Rhys factor made from it would be a lower bound. In our tests in GaN, this method's emission peaks were 0.15 to 0.9 eV too low.", "Only the nearest neighbours are listed, so longer bonds may be left out. HSE06 often makes so wide a gap too narrow, by a few tenths of an eV or, in the widest, by over 2 eV, so levels may lie further from one edge or both than is given, and one just inside the true gap may be missed. The edges' error also passes into the formation energies of charged states, and of those with a shallow or localised carrier."]}, "run_times": {"this_property": ["Our DFT code, r²SCAN single point, 6 runs: from 5 s (8 atoms, 5×5×5 k-mesh) to 73 s (96 atoms, 1 k-point, spin-polarised) on 4 vCPUs, summing to 3.8 min.", "Our DFT code, HSE06 single point with band energies (8 atoms, 5×5×5 k-mesh, bands at 2 k-points): 12 s on 16 vCPUs (AMD EPYC).", "Our DFT code, r²SCAN single point with band energies, 2 runs (8 atoms, 245 k-points): 7 s (bands at 4 k-points) and 7 s (bands at 22 k-points) on 4 vCPUs.", "Our DFT code, r²SCAN DFPT Γ-point phonons, permittivity and Born charges with their ground state (8 atoms, 200 k-points, further k-points of its own for the field's response): 14 s on 16 vCPUs (AMD EPYC).", "pydefect, finite-size charge corrections, 13 runs: 2 to 4 s each on 4 vCPUs, summing to 38 s.", "Its runs, timed or not, include those on the perfect crystal, and any on an element, but not those behind its hull of competing phases."]}}